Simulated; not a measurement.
{"formula": "Ba2CrO3F", "space_group": "P4/nmm", "property": "electronic permittivity and Born charges", "method": {"name": "HSE06 perturbation theory, with the ions held, on the structure from r²SCAN+U (U = 1 eV on Cr), in its magnetic order and averaged over that order's domains", "program": "dft", "known_error": "In our tests of HSE06 on 15 magnetic insulators, beside four in which it gave no value or didn't finish, the electronic permittivity was typically 6% from the measured one, and no crystal's mean error was much over 10%, except in two compounds of Eu, whose values were 20 and 51% too high."}, "notes": ["The indices and the reflectance, at normal incidence, hold well below the gap and above the vibrations, and the polarisability is by Clausius and Mossotti's relation. A single permittivity is a mean over directions, and the single index and the reflectance follow from the mean electronic permittivity. The principal indices are listed lowest first, and the birefringence is their spread.", "Tensors have x along a and y in the plane of a and b, and a Born tensor is that of the atom at its site's listed position, with a row for each direction of the field. An element's sites are numbered in the structure's order.", "The structure's stability wasn't tested in HSE06.", "The remaining notes are on the crystal's structure and ground state.", "In our tests on oxides, the gap in r²SCAN with a U missed measured ones by 0.5 eV on average, and was about as often too wide as too narrow.", "r²SCAN+U can choose the wrong magnetic order, or give one to a crystal that really has none."], "values": {"electronic_permittivity": 3.73, "refractive_index": 1.93, "principal_refractive_indices": [1.871, 1.96, 1.96], "birefringence": 0.089, "reflectance_below_the_gap": 0.101, "electronic_polarisability_Å3_per_formula_unit": 12.4, "electronic_permittivity_tensor": [[3.84, 0, 0], [0, 3.84, 0], [0, 0, 3.5]], "born_charges_e": [{"site": "Ba1", "mean": 2.6, "tensor": [[2.68, 0, 0], [0, 2.68, 0], [0, 0, 2.44]]}, {"site": "Ba2", "mean": 2.76, "tensor": [[2.62, 0, 0], [0, 2.62, 0], [0, 0, 3.03]]}, {"site": "Cr", "mean": 3.17, "tensor": [[3.76, 0, 0], [0, 3.76, 0], [0, 0, 1.99]]}, {"site": "O1", "mean": -2.17, "tensor": [[-2.05, 0, 0], [0, -2.05, 0], [0, 0, -2.43]]}, {"site": "O2", "mean": -2.42, "tensor": [[-2.1, 0, 0], [0, -3.64, 0], [0, 0, -1.53]]}, {"site": "F", "mean": -1.51, "tensor": [[-1.28, 0, 0], [0, -1.28, 0], [0, 0, -1.97]]}]}, "structure": {"origin_choice": 2, "cell": {"a": 3.995, "c": 13.628}, "sites": [["Ba", "2c", 0.25, 0.25, 0.1043], ["Ba", "2c", 0.25, 0.25, 0.3772], ["Cr", "2c", 0.25, 0.25, 0.7657], ["O", "2c", 0.25, 0.25, 0.9049], ["O", "4f", 0.75, 0.25, 0.2511], ["F", "2c", 0.25, 0.25, 0.5839]], "relaxed_in": "r²SCAN+U (U = 1 eV on Cr)", "starting_structure": "a calculated one from the Open Quantum Materials Database"}, "ground_state": {"method": "r²SCAN+U", "program": "dft", "energy_above_hull_meV_per_atom": 0, "magnetic_order": "antiferromagnetic"}, "run_times": {"this_property": ["HSE06 single point (28 atoms, 16 k-points, spin-polarised): 35 s on 16 vCPUs (AMD EPYC).", "HSE06 DFPT permittivity and Born charges with their ground state (28 atoms, 16 k-points, further k-points of its own for the field's response, spin-polarised): 16 min on 32 vCPUs (Intel Xeon).", "Together these used 8.9 vCPU-hours."]}}